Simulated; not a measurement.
{"step": "O–H → H on another O, sought towards the channel's middle, in a cell of charge +1", "site": "one of the stack's own O atoms", "place": "0.7 Å into the amorphous Al₂O₃ from interface 1, amorphous InGaZn₄O₇ under amorphous Al₂O₃", "stack": "amorphous Al₂O₃ on amorphous InGaZn₄O₇", "series": ["a proton's hop in amorphous Al₂O₃, towards the channel's middle, in a stack of amorphous Al₂O₃ on amorphous InGaZn₄O₇, by its depth at interface 1, amorphous InGaZn₄O₇ under amorphous Al₂O₃"], "model": "The clean cell has 273 atoms and is 11.0 × 11.0 Å in the plane. It repeats 14 Å of amorphous InGaZn₄O₇ and 11 Å of amorphous Al₂O₃, with no vacuum. The periodic stack has 14 Å of amorphous InGaZn₄O₇ and 11 Å of amorphous Al₂O₃, with two abrupt interfaces and no hydrogen. Both glasses were melted and quenched together, with walls to keep their cations from mixing, on the learned potential NEP89, and then annealed on the learned potential PET-MAD, while a restraint kept the layers from polarising along the normal. This one was chosen from 10 that r²SCAN relaxed, by their energies, gaps, built-in fields and odd coordinations. r²SCAN aged it by keeping whichever of 490 local disturbances lowered it, and relaxed its atoms and its period at a fixed area. The disorder of so small a cell leaves a built-in field of about 0.6 V/nm in the amorphous Al₂O₃, in r²SCAN. It is one model of many possible local structures.", "method": "Plane-wave PAW DFT in our DFT code, with waves that fade out about a cutoff of 510 eV and end at 561, the one k-point (¼, ¼, ¼) and 0.01 eV of Gaussian smearing. A model of springs sketched routes for this step, with its possible partners and the sides from which they meet. A learned potential followed those, and proposed 2 routes. The meta-GGA r²SCAN took a single point at each one's top, and relaxed the ends of each, with all atoms free in a fixed lattice. It ran a climbing-image nudged elastic band of five inner images on 2 of them, and the one with about the lowest top is given, with a preference for the named bonds and for low ends. The screened hybrid HSE06 then relaxed that route's ends and band again. The values in the double range-separated hybrid HISS are single points on HSE06's structures. A charge's periodic images are removed by this study's own solution of Komsa and Pasquarello's model for layered dielectrics. A band edge is the bulk's in the same functional, lined up by the potential in its layer. Every functional's start, top and end were solved with a search for lower electronic states. This is one step at one site of one model, and another mechanism can be lower. The energies have no vibrations, tunnelling or temperature.", "known_errors": "Against 10 measured activation energies of H₂'s reaction with dangling bonds and of the H's loss, with zero-point terms, HSE06 was 0.35 eV off on average (16% of their size). That missed our marks, but beat predicting no change between like cases. The others' mean misses were: HISS 0.36 eV (17%), r²SCAN 0.39 eV (18%). At the Si and Ge of a channel, its barriers counted from H₂ in the gas were on average 0.33 eV too low (21%), and its energies to free an H atom 0.48 eV too high (18%). Some of the measured barriers count from H₂ dissolved in the oxide, which could move that first error by 0.1 eV (6%) either way. Those are all in Si, SiGe, SiC or SiO₂, and no other material's, passivant's or step's energy was checked. In 162 cases drawn at random, a wider search from another seed found a top over 0.1 eV lower in r²SCAN for 11, by up to 1.05 eV (65% of its barrier). In 124 cases, VASP's r²SCAN barrier on the same structures differed by 0.01 eV on average (0.9%).", "conventions": "The reaction energy is the end's less the start's. Each is this route's own local minimum, with the reactants or the products side by side, and their lowest form can lie well under it. Atoms keep their numbers in the clean stack, but for added ones and the site's own H, which follow those, and z runs across the layers. Each near atom is given in one periodic image, so a bond may cross the cell's edge. An IAO charge is an atom's charge in our DFT code's intrinsic atomic orbitals. This thin cell's gap is wider than the bulk's, so it can hold a carrier on atoms that it would leave in a thick layer.", "bonds_in_HSE06": {"broken": ["Zn38–O77", "O94–H274"], "formed": ["Ga9–O104", "Zn38–O269", "Zn48–O94", "O96–H274"]}, "barrier_eV": {"HSE06": 0.04, "HISS": 0.09, "r²SCAN": 0.03}, "reverse_barrier_eV": {"HSE06": 0.35, "HISS": 0.3, "r²SCAN": 0.35}, "reaction_energy_eV": {"HSE06": -0.31, "HISS": -0.21, "r²SCAN": -0.32}, "agreement_of_the_functionals": {"spread_of_the_barrier": "0.06 eV, where HSE06's barrier is 0.04 eV", "all_give_the_reaction_energy_one_sign": true}, "paths": {"HSE06": {"distance_along_it_angstrom": [0.0, 0.42, 0.88, 1.39, 1.87, 2.32, 2.85], "uncorrected_energy_eV": [0.0, 0.05, -0.14, -0.21, -0.26, -0.28, -0.33], "lengths_angstrom": {"Ga9–O104": [2.72, 2.67, 2.64, 2.53, 2.34, 2.21, 2.21], "Zn38–O77": [2.2, 2.24, 2.28, 2.57, 2.94, 2.99, 3.0], "Zn38–O269": [3.12, 3.04, 2.98, 2.66, 2.24, 2.17, 2.16], "Zn48–O94": [2.88, 2.67, 2.43, 2.2, 2.14, 2.1, 2.05], "O94–H274": [1.02, 1.17, 1.57, 1.72, 1.77, 2.02, 2.38], "O96–H274": [1.57, 1.26, 1.01, 0.98, 0.97, 0.97, 0.99]}}, "r²SCAN": {"distance_along_it_angstrom": [0.0, 0.39, 0.81, 1.27, 1.85, 2.27, 2.75], "uncorrected_energy_eV": [0.0, 0.03, -0.12, -0.21, -0.28, -0.3, -0.34], "lengths_angstrom": {"Ga9–O104": [2.68, 2.62, 2.59, 2.48, 2.23, 2.18, 2.18], "Zn38–O77": [2.25, 2.31, 2.35, 2.57, 2.97, 2.99, 3.0], "Zn38–O269": [3.04, 2.95, 2.89, 2.62, 2.19, 2.16, 2.15], "Zn48–O94": [2.85, 2.66, 2.46, 2.2, 2.13, 2.09, 2.04], "O94–H274": [1.03, 1.17, 1.54, 1.68, 1.79, 2.06, 2.38], "O96–H274": [1.54, 1.28, 1.02, 0.99, 0.98, 0.97, 1.0]}}}, "hydrogen's_vibrations_in_r²SCAN": {"moving_atoms_with_all_others_held": ["H274"], "harmonic_modes_per_cm": {"start": [966, 1258, 2430], "top": ["250i", 1249, 1474], "end": [876, 1054, 2971]}, "zero_point_energy_to_add_eV": {"barrier": {"H": -0.12, "D": -0.085}, "reverse_barrier": {"H": -0.135, "D": -0.096}, "reaction_energy": {"H": 0.015, "D": 0.011}}}, "rates": {"about": "Estimates as (kT/h) exp(−barrier/kT), with any zero-point term above, and with no entropy or tunnelling. They are for atoms that already lie as at that end, so the supply of a reactant isn't in them. A barrier under 0.15 eV has none, nor has a path with no top between its ends, or an end that is held or that lies over a dip. The isotope ratio is from the harmonic partition functions of the modes above. An error of 0.1 eV is a factor of 18 at 125 °C, and of 6 at 400 °C.", "reverse at 125 °C": {"log10_per_second": {"HSE06": 10.2, "HISS": 10.8, "r²SCAN": 10.2}, "spread_in_decades": 0.6, "rate_over_that_with_D_for_every_moving_H": 3.4}, "reverse at 400 °C": {"log10_per_second": {"HSE06": 11.5, "HISS": 11.9, "r²SCAN": 11.5}, "spread_in_decades": 0.4, "rate_over_that_with_D_for_every_moving_H": 2.2}}, "electrons_in_HSE06": {"gap of amorphous InGaZn₄O₇, eV": 2.47, "start": {"iao_charges": {"H274": 0.37, "O94": -0.82, "O96": -0.96}}, "top": {"iao_charges": {"H274": 0.36, "O94": -0.87, "O96": -0.91}}, "end": {"iao_charges": {"H274": 0.37, "O94": -1.0, "O96": -0.85}}}, "ends_in_HSE06": {"start": [{"atom": "H274", "bonds_angstrom": {"O94": 1.019}}, {"atom": "O94", "bonds_angstrom": {"H274": 1.019, "Al163": 1.818, "Al157": 1.839}, "bond_angles_degrees": [100.7, 125.1, 132.8]}, {"atom": "O96", "bonds_angstrom": {"Ga8": 1.847, "Zn63": 1.927, "In22": 2.306}, "bond_angles_degrees": [89.2, 98.5, 102.1]}], "end": [{"atom": "H274", "bonds_angstrom": {"O96": 0.991}}, {"atom": "O94", "bonds_angstrom": {"Al163": 1.782, "Al157": 1.785, "Zn48": 2.054}, "bond_angles_degrees": [102.5, 125.4, 129.8]}, {"atom": "O96", "bonds_angstrom": {"H274": 0.991, "Ga8": 1.884, "Zn63": 2.029, "In22": 2.357}, "bond_angles_degrees": [91.2, 97.2, 105.4, 105.4, 105.4, 141.0]}]}, "near_atoms_in_HSE06_angstrom": {"start": {"H274": [-0.01, 0.17, 0.21], "O94": [0.13, 0.43, 1.19], "O96": [-0.04, -0.46, -1.22], "Al163": [1.71, -0.39, 1.53], "Zn48": [-2.11, -1.29, 0.63], "Zn63": [-1.54, 0.51, -1.93], "O245": [1.88, -1.81, 0.53], "Al157": [-0.84, 1.71, 2.09], "O269": [-0.79, -2.51, 1.06], "Ga8": [-0.13, -2.05, -2.15], "In22": [1.57, 0.28, -2.71], "O142": [-3.01, -0.73, -0.86], "O116": [3.04, 0.7, 0.93], "O247": [-1.13, 3.02, 1.05], "Al146": [0.85, -3.25, 0.68], "O202": [-0.13, 1.62, -3.06], "O265": [-2.45, 1.09, 2.54], "O257": [1.94, -0.75, 3.18], "O78": [0.48, -3.58, -1.24], "Zn61": [3.51, -1.49, -0.48], "O234": [-0.85, -1.08, 3.64], "O91": [1.12, -1.65, -3.41], "Ga9": [-2.06, 3.5, -0.39], "O137": [-0.18, 2.13, 3.57], "O249": [-1.73, -2.28, -3.01], "Zn38": [-2.99, -4.6, 0.38], "O104": [-1.45, -5.31, 1.1], "O77": [-3.68, 4.42, -0.3]}, "top, those over 0.1 Å from the start": {"H274": [0.0, 0.0, 0.0], "O94": [0.07, 0.36, 1.11], "Zn48": [-2.05, -1.2, 0.68]}, "end, those over 0.1 Å from the start": {"H274": [0.6, -0.94, -0.52], "O94": [-0.09, 0.25, 1.42], "O96": [0.08, -0.64, -1.31], "Al163": [1.57, -0.38, 1.6], "Zn48": [-1.71, -0.84, 0.77], "Zn63": [-1.47, 0.57, -1.81], "O245": [1.67, -1.73, 0.44], "Al157": [-0.86, 1.67, 2.17], "O269": [-1.0, -2.7, 0.93], "Ga8": [-0.11, -2.18, -2.38], "In22": [1.66, 0.26, -2.8], "O142": [-2.82, -0.67, -0.76], "O116": [2.96, 0.64, 0.97], "O247": [-1.04, 2.93, 1.06], "O202": [-0.09, 1.52, -3.0], "O257": [1.92, -0.91, 3.21], "O234": [-0.92, -1.19, 3.7], "O91": [1.16, -1.65, -3.53], "Ga9": [-2.05, 3.63, -0.25], "O137": [-0.28, 2.18, 3.67], "O249": [-1.76, -2.23, -3.1], "Zn38": [-2.59, -4.08, 0.43], "O104": [-1.68, -5.6, 1.02], "O77": [-3.76, 4.31, -0.48]}}, "other_routes_in_r²SCAN": ["It came to the given one's energies again."], "run_times": ["r²SCAN relaxation in our DFT code (273 atoms): 41 s on 16 vCPUs (AMD EPYC).", "r²SCAN single point with a search for lower states in our DFT code, 4 runs (273 to 274 atoms): 156 to 232 s each on 16 vCPUs (AMD EPYC).", "sketches of the reaction's routes from a model of springs: 3 s on 2 vCPUs (AMD EPYC).", "searches for saddles and their ends with a learned potential, and not DFT (274 atoms): 15 s on one shared H100.", "r²SCAN single point in our DFT code, 2 runs (274 atoms): 49 to 68 s each on 16 vCPUs (AMD EPYC).", "r²SCAN relaxation of a reaction's end in our DFT code, 4 runs (274 atoms): 125 to 154 s each on 16 vCPUs (AMD EPYC).", "r²SCAN elastic band in our DFT code, 2 runs (274 atoms): 868 to 1,015 s each on 16 vCPUs (AMD EPYC).", "HSE06 relaxation in our DFT code (273 atoms): 400 s on 16 vCPUs (AMD EPYC).", "HSE06 single point with a search for lower states in our DFT code (273 atoms): 607 s on 32 vCPUs (AMD EPYC).", "HSE06 relaxation of a reaction's end in our DFT code, 2 runs (274 atoms): 17 to 18 s each on one H100.", "HSE06 elastic band in our DFT code (274 atoms): 84 s on one H200.", "HSE06 single point with a search for lower states in our DFT code, 2 runs (274 atoms): 37 to 39 s each on one H200.", "HSE06 single point with a search for lower states in our DFT code (274 atoms): 39 s on one H100.", "HISS single point with a search for lower states in our DFT code, 2 runs (274 atoms): 54 to 65 s each on one H200.", "HISS single point with a search for lower states in our DFT code (273 atoms): 625 s on 32 vCPUs (AMD EPYC).", "HISS single point with a search for lower states in our DFT code (274 atoms): 76 s on one H100.", "r²SCAN displacements of hydrogen in our DFT code, 3 runs (274 atoms): 196 to 233 s each on 16 vCPUs (AMD EPYC)."]}